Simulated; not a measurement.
{"formula": "FePdBr7", "space_group": "Pc", "property": "Bader charges", "method": {"name": "r²SCAN+U+rVV10 (U = 2.5 eV on Fe), with Bader's analysis of the density", "program": "our DFT code", "known_error": "In our tests on over 100 crystals, our DFT code's and VASP's mean charges of an element differed by 0.01 e in the median, and by about 0.3 e at most, in perchlorates, where our DFT code's match a calculation with all the electrons."}, "notes": ["Sites are numbered by element in the order of the structure's list, and are given only where an element's atoms differ by 0.05 e or more.", "A Bader charge is not an oxidation state: in a salt it's usually smaller, and in an alloy it also counts how the atoms share the space.", "Our own script averages the atoms' charges, and gives any maximum of the density on a bond between two like atoms of a non-metal or metalloid to those atoms.", "The remaining notes are on the crystal's structure and ground state.", "In our tests on five chlorides and bromides, the gap in r²SCAN with a U was up to 1.5 eV too narrow.", "r²SCAN+U+rVV10 can choose the wrong magnetic order, or give one to a crystal that really has none."], "caution": "The crystal's structure or ground state is in some doubt; see the notes after the results.", "values": {"mean_charges_e": {"Fe": 1.4, "Pd": 0.67, "Br": -0.3}, "charges_of_unlike_sites_e": {"Br1": -0.21, "Br2": -0.36, "Br3": -0.17, "Br4": -0.24, "Br5": -0.36, "Br6": -0.34, "Br7": -0.39}, "mean_basin_volumes_Å3": {"Fe": 12.6, "Pd": 14.7, "Br": 34.9}}, "structure": {"cell": {"a": 6.346, "b": 6.278, "c": 14.136, "beta": 101.12}, "sites": [["Fe", "2a", 0, -0.0009, 0], ["Pd", "2a", 0.2293, 0.4189, 0.6348], ["Br", "2a", 0.1153, 0.3563, 0.253], ["Br", "2a", 0.3386, 0.1695, 0.5047], ["Br", "2a", 0.4509, 0.2208, 0.7644], ["Br", "2a", 0.5315, 0.3527, 0.1283], ["Br", "2a", 0.761, 0.1227, 0.3657], ["Br", "2a", 0.9105, 0.1655, 0.6397], ["Br", "2a", 0.9856, 0.3749, 0.9888]], "relaxed_in": "r²SCAN+U+rVV10 (U = 2.5 eV on Fe)", "starting_structure": "a calculated one from the Open Quantum Materials Database"}, "ground_state": {"method": "r²SCAN+U+rVV10", "program": "our DFT code", "energy_above_hull_meV_per_atom": 102, "magnetic_order": "antiferromagnetic"}, "notes_on_the_results": {"notes": ["The remaining notes are on the crystal's structure and ground state.", "The crystal's relaxation moved far from the starting structure."]}, "run_times": {"this_property": ["Our DFT code, r²SCAN+U+rVV10 single point with Bader charges (36 atoms, 36 k-points, spin-polarised): 3.5 min on 16 vCPUs (Intel Xeon)."]}}